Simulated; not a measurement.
{"formula": "CeAgAsO", "space_group": "P4/nmm", "property": "relaxed structure and formation energy", "method": {"name": "r²SCAN", "program": "dft", "known_error": "On compounds other than oxides and halides in our tests, it missed measured formation enthalpies by 0.06 eV per atom and volumes by 1.6% on average. Its competing phases and elements may have used any of our builds. Put on one zero, their energies agreed within 0.13 meV per atom in nine of ten, but about one magnetic run in fifty ended in another state."}, "notes": ["A learned potential took the relaxation's first steps, and DFT finished it. No distortion of lower symmetry was looked for, except any that an order of spins or orbitals brings, so the crystal may be unstable against one.", "The hull is built from a list of measured and predicted phases of these elements, in the same method. Most of those were relaxed by a learned potential and then loosely by DFT, which in a few left the potential's cell as it was.", "In our tests the cohesive energies of 22 transition metals missed by 0.4 eV per atom on average, and a compound carries its elements' errors in proportion.", "The formation energy is relative to fcc Ce, fcc Ag, black As (not its usual form) and O₂ molecules.", "Our list of phases has no other structure of this formula, so none was compared.", "r²SCAN leaves the 4f electron of trivalent Ce at the Fermi level, which can make an insulator a metal. A partly filled 4f shell has several states in r²SCAN, and a calculation can end in one that is up to 0.1 eV per atom above the lowest.", "r²SCAN puts Cu's and Ag's filled d levels too high, so such a compound's gap is typically 0.6 to 1.1 eV too narrow, and can close."], "caution": "Some of these results are doubtful; see the notes after them.", "structure": {"origin_choice": 2, "cell": {"a": 3.991, "c": 8.946}, "sites": [["Ce", "2c", 0.25, 0.25, 0.3617], ["Ag", "2a", 0.75, 0.25, 0], ["As", "2c", 0.25, 0.25, 0.7955], ["O", "2b", 0.75, 0.25, 0.5]], "relaxed_in": "r²SCAN", "before_relaxation": {"source": "a calculated one, made by putting other elements into a structure from the Materials Project or the Crystallography Open Database and relaxing it with the learned potential PET-OMat", "space_group": "P4/nmm", "origin_choice": 2, "cell": {"a": 4.025, "c": 8.899}, "sites": [["Ce", "2c", 0.25, 0.25, 0.362], ["Ag", "2a", 0.75, 0.25, 0], ["As", "2c", 0.25, 0.25, 0.7943], ["O", "2b", 0.75, 0.25, 0.5]]}}, "values": {"formation_energy_eV_per_atom": -1.876, "energy_above_hull_meV_per_atom": 0, "cohesive_energy_eV_per_atom": 5.01, "band_gap_eV": 0.0, "states_at_fermi_level_per_eV_per_atom": 0.22, "unenhanced_sommerfeld_coefficient_mJ_per_K2_per_mol_of_atoms": 0.51, "density_g_per_cm3": 7.9, "volume_Å3_per_atom": 17.81, "magnetic_order": "none", "dimensions_of_bonding": 3, "is_polar": false, "nearest_neighbours_Å": {"Ce–O": 2.35, "Ag–As": 2.71}, "neighbours": {"Ce": "4 O at 2.35 Å and 4 As at 3.15 Å [1 more As at 3.88 Å]", "Ag": "4 As at 2.71 Å and 4 Ag at 2.82 Å [AgAs₄ tetrahedron, angles 95 to 117°]", "As": "4 Ag at 2.71 Å and 4 Ce at 3.15 Å", "O": "4 Ce at 2.35 Å"}, "shortest_distances_of_other_pairs_Å": {"Ce–Ce": 3.75, "Ce–Ag": 3.8}, "lowest_mixture_of_other_formulas": [{"formula": "CeAgAs2", "space_group": "Pmma", "share_of_atoms": 0.417, "formation_energy_eV_per_atom": -0.913, "structure_is_from": "the Materials Project"}, {"formula": "Ce7O12", "space_group": "R-3", "share_of_atoms": 0.396, "formation_energy_eV_per_atom": -3.749, "structure_is_from": "the Materials Project"}, {"formula": "Ag", "share_of_atoms": 0.146}, {"formula": "As", "share_of_atoms": 0.042}], "energy_above_that_mixture_meV_per_atom": -11}, "notes_on_the_results": {"notes": ["The states at the Fermi level are averaged over about 0.1 eV. Its bands overlap so little that this average may be what gives it most of them, so they and the Sommerfeld coefficient are only rough.", "Through its 4 As and 4 O, Ce shares faces with 4 Ce, edges with 4 Ce and 4 Ag, and corners with 4 Ce and 8 Ag. Through its 4 As, Ag shares edges with 4 Ce and 4 Ag, and corners with 8 Ce and 4 Ag (Ag–As–Ag 95°).", "The relaxed crystal is itself among the listed phases, one from Alexandria.", "No lower state came from starting with parallel or opposed spins. The first, coarse run had moments, which died in the relaxation.", "Any gap is under 0.05 eV, as the valence and conduction bands touch or nearly do."]}, "run_times": {"relaxation_and_ground_state": ["r²SCAN single point, 9 runs: from 8 s (8 atoms, 64 k-points, spin-polarised) to 31 s (16 atoms, 128 k-points, spin-polarised, light settings) on 4 vCPUs, summing to 3.2 min.", "r²SCAN single point, 2 runs (16 atoms, 128 k-points, spin-polarised, light settings): 11 to 17 s each on 16 vCPUs (AMD EPYC).", "r²SCAN relaxation, 2 runs (8 atoms, 256 k-points, spin-polarised, 6 steps): 10 to 17 s each on 16 vCPUs (AMD EPYC).", "r²SCAN single point with band energies, 2 runs (8 atoms, 294 k-points): 10 s (bands at 13 k-points) and 17 s (bands at 160 k-points) on 4 vCPUs.", "r²SCAN single point with band energies (8 atoms, 294 k-points, bands at 456 k-points): 14 s on 16 vCPUs (AMD EPYC).", "Together these used 33 vCPU-minutes."]}}